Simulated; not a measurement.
{"formula": "YCuS2", "space_group": "Pnma", "property": "Seebeck coefficient against doping and temperature", "of": {"carriers": "holes"}, "method": {"name": "Boltzmann equation at a constant relaxation time, on r²SCAN's bands with spin–orbit coupling", "program": "The DFT code and BoltzTraP2 26.3.1", "known_error": "In our only tests with gaps over 1 eV in r²SCAN, on three oxides and TiCoSb, whose gaps reach 2.2 eV, it fell short of all 14 measured coefficients, typically by a third. Our checks add no k-points between the lines that a note describes, so a value can occasionally be off by several times what they show, above all where many bands cross near an edge, as in a supercell."}, "notes": ["Each mass is that of one parabolic band with as many holes and the same conductivity or Seebeck coefficient.", "The values without an axis are for grains of all orientations side by side.", "While one sign of carrier conducts, the coefficient depends on how the relaxation time changes with energy, and not on its length. The second set of values has scattering in proportion to the density of states, which in doped crystals missed measurements by more, nearly always falling short, and sometimes had the wrong sign.", "Doping only moves the Fermi level in the static crystal's bands, which is crude at 10²¹ per cm³. Phonon drag and polarons are left out, and whether the crystal can be so doped or so heated isn't calculated.", "The remaining notes are on the crystal's structure and ground state.", "r²SCAN puts Cu's and Ag's filled d levels too high, so such a compound's gap is typically 0.6 to 1.1 eV too narrow, and can close."], "caution": "Some of these results are doubtful; see the notes after them.", "values": {"net_doping_per_cm3": [1e+18, 1e+19, 1e+20, 1e+21], "seebeck_coefficient_microvolt_per_K": {"300 K": [539, 345, 184, 87], "600 K": [692, 495, 305, 144], "900 K": [761, 563, 367, 185]}, "seebeck_coefficient_with_scattering_by_density_of_states_microvolt_per_K": {"300 K": [446, 251, 81, 42], "600 K": [574, 377, 191, 69], "900 K": [654, 456, 263, 102]}, "seebeck_coefficient_by_axis_microvolt_per_K": {"a": {"300 K": [516, 321, 148, 82], "600 K": [659, 462, 276, 146], "900 K": [754, 556, 363, 198]}, "b": {"300 K": [515, 321, 163, 100], "600 K": [688, 491, 305, 154], "900 K": [766, 569, 374, 194]}, "c": {"300 K": [586, 392, 221, 76], "600 K": [706, 508, 313, 134], "900 K": [758, 559, 362, 173]}}, "conductivity_over_relaxation_time_1e18_per_ohm_m_s": {"300 K": [0.02, 0.2, 1.7, 14], "600 K": [0.015, 0.15, 1.4, 13], "900 K": [0.012, 0.12, 1.2, 11]}, "conductivity_over_relaxation_time_by_axis_1e18_per_ohm_m_s": {"a": {"300 K": [0.0097, 0.095, 0.76, 3.7], "600 K": [0.0055, 0.055, 0.51, 3.7], "900 K": [0.0041, 0.041, 0.4, 3.4]}, "b": {"300 K": [0.031, 0.3, 2.3, 18], "600 K": [0.02, 0.2, 1.9, 17], "900 K": [0.017, 0.17, 1.6, 15]}, "c": {"300 K": [0.02, 0.2, 2.0, 20], "600 K": [0.019, 0.19, 1.9, 18], "900 K": [0.016, 0.16, 1.6, 14]}}, "undoped_seebeck_coefficient_microvolt_per_K": {"900 K": -433}, "undoped_seebeck_coefficient_with_scattering_by_density_of_states_microvolt_per_K": {"900 K": -388}, "undoped_seebeck_coefficient_by_axis_microvolt_per_K": {"a": {"900 K": -362}, "b": {"900 K": -740}, "c": {"900 K": 788}}, "undoped_conductivity_over_relaxation_time_1e18_per_ohm_m_s": {"900 K": 9.3e-05}, "undoped_conductivity_over_relaxation_time_by_axis_1e18_per_ohm_m_s": {"a": {"900 K": 2.7e-05}, "b": {"900 K": 0.0002}, "c": {"900 K": 4.9e-05}}, "undoped_carriers_of_each_sign_per_cm3": {"900 K": 2400000000000000.0}, "fermi_level_below_the_valence_band_top_eV": {"300 K": [-0.09, -0.03, 0.04, 0.16], "600 K": [-0.27, -0.15, -0.02, 0.14], "900 K": [-0.47, -0.29, -0.11, 0.09]}, "conductivity_mass_in_electron_masses": {"300 K": [1.4, 1.4, 1.7, 2.0], "600 K": [1.9, 1.9, 1.9, 2.2], "900 K": [2.3, 2.3, 2.3, 2.6]}, "seebeck_mass_in_electron_masses": {"300 K": [1.4, 1.5, 1.8, 3.1], "600 K": [2.3, 2.3, 2.5, 2.9], "900 K": [2.7, 2.7, 2.7, 2.8]}, "highest_power_factor_over_relaxation_time_1e10_W_per_m_K2_s": {"300 K": 11, "600 K": 27, "900 K": 38}, "doping_at_that_power_factor_per_cm3": {"300 K": 8e+20, "600 K": 1e+21, "900 K": 1e+21}, "seebeck_coefficient_at_that_power_factor_microvolt_per_K": {"300 K": 96, "600 K": 144, "900 K": 185}, "with_a_coefficient_of_at_least_100_microvolt_per_K": {"highest_power_factor_over_relaxation_time_1e10_W_per_m_K2_s": {"300 K": 11}, "doping_at_that_power_factor_per_cm3": {"300 K": 7e+20}, "seebeck_coefficient_at_that_power_factor_microvolt_per_K": {"300 K": 101}}, "gap_of_these_bands_eV": 1.9}, "structure": {"cell": {"a": 13.454, "b": 3.946, "c": 6.245}, "sites": [["Y", "4c", 0.1345, 0.25, 0.0023], ["Cu", "4c", 0.4565, 0.25, 0.1218], ["S", "4c", 0.2979, 0.25, 0.2562], ["S", "4c", 0.4612, 0.25, 0.7461]], "relaxed_in": "r²SCAN", "starting_structure": "a measured one from the Crystallography Open Database"}, "ground_state": {"method": "r²SCAN", "program": "dft", "energy_above_hull_meV_per_atom": 0, "magnetic_order": "none"}, "notes_on_the_results": {"notes": ["The bands have a gap of 1.90 eV, against a gap of 1.90 eV without spin–orbit coupling.", "The sums count the calculated bands' states within 1.2 eV of the band edges, with BoltzTraP2's limit on the Fermi function's argument (fd._FD_XMAX) set to 60. For the second set, our script finds the mean squared velocity at each energy in bins of 0.005 meV, on up to eight randomly shifted k-meshes.", "BoltzTraP2 interpolated the bands from 801 k-points that symmetry leaves distinct, and misses further points near the edges by about 1 meV. The crystal's lattice planes lie up to 13.5 Å apart, so each k-point near a band edge was put on a line of 16 across the zone, at right angles to those planes. As a check, the sums were repeated with lines of half as many, and with a Fourier series that is smoother from one line to the next, each time with other random shifts. That changes the given tables of Seebeck coefficients and conductivities by 4% or less, with a coefficient's size taken as at least 86 μV/K and at most 500.", "The undoped values hang on the gap, and the coefficient above all on the assumption that electrons and holes have the same relaxation time. At 900 K they hold only for a perfect crystal, since a real one's defects can outnumber so few carriers. At 300 and 600 K so few carriers cross the gap that they aren't given.", "The highest power factor is sought among the dopings of 10¹⁷ to 10²¹ per cm³ that give the coefficient the carriers' own sign, and leave the Fermi level within 0.5 eV of the gap. At 600 and 900 K it is still rising at one of those limits. At 300 K its coefficient is under 100 μV/K in size, so the carriers' own conduction of heat would leave a poor thermoelectric."]}, "run_times": {"this_property": ["r²SCAN+SOC single point with band energies, 6 runs (16 atoms, 30 k-points): from 21 s (bands at 32 k-points) to 4.4 min (bands at 179 k-points) on 16 vCPUs, summing to 11 min.", "BoltzTraP2, band interpolation and Boltzmann transport, 3 runs (16 atoms, 19 bands): from 19 s (429 irreducible k-points) to 32 s (801 irreducible k-points) on 4 vCPUs (AMD EPYC), summing to 77 s.", "Together these used 2.9 vCPU-hours."]}}